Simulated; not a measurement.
{"formula": "C9H18Cl4N3O2P3", "space_group": "P-1", "property": "Bader charges", "method": {"name": "r²SCAN+rVV10, with Bader's analysis of the density", "program": "our DFT code", "known_error": "In our tests on over 100 crystals, our DFT code's and VASP's mean charges of an element differed by 0.01 e in the median, and by about 0.3 e at most, in perchlorates, where our DFT code's match a calculation with all the electrons."}, "notes": ["Sites are numbered by element in the order of the structure's list, and are given only where an element's atoms differ by 0.05 e or more.", "A Bader charge is not an oxidation state: in a salt it's usually smaller, and in an alloy it also counts how the atoms share the space.", "Our own script averages the atoms' charges, and gives any maximum of the density on a bond between two like atoms of a non-metal or metalloid to those atoms.", "The remaining notes are on the crystal's structure and ground state.", "In a crystal of molecules, the gap in r²SCAN+rVV10 was typically 35 to 45% narrower than by G₀W₀ in our tests."], "structure": {"cell": {"a": 8.123, "b": 8.941, "c": 12.673, "alpha": 83.34, "beta": 84.74, "gamma": 71.04}, "sites": [["C", "2i", 0.0796, 0.0998, 0.2235], ["C", "2i", 0.0892, 0.0512, 0.1101], ["C", "2i", 0.1084, 0.8084, 0.7425], ["C", "2i", 0.151, 0.3614, 0.1552], ["C", "2i", 0.1638, 0.9554, 0.3009], ["C", "2i", 0.188, 0.2116, 0.2322], ["C", "2i", 0.2674, 0.5828, 0.0731], ["C", "2i", 0.274, 0.9771, 0.0637], ["C", "2i", 0.2996, 0.432, 0.1485], ["H", "2i", 0.02, 0.1557, 0.0585], ["H", "2i", 0.0162, 0.9676, 0.111], ["H", "2i", 0.0303, 0.4509, 0.1799], ["H", "2i", 0.1177, 0.7814, 0.6599], ["H", "2i", 0.1531, 0.6975, 0.7932], ["H", "2i", 0.1366, 0.9852, 0.3833], ["H", "2i", 0.1331, 0.3352, 0.0755], ["H", "2i", 0.1547, 0.6773, 0.1021], ["H", "2i", 0.1717, 0.2449, 0.3141], ["H", "2i", 0.2422, 0.5624, -0.0065], ["H", "2i", 0.2723, 0.9431, 0.9839], ["H", "2i", 0.3042, 0.9155, 0.2847], ["H", "2i", 0.3187, 0.4574, 0.2283], ["H", "2i", 0.3254, 0.1418, 0.2207], ["H", "2i", 0.3504, 0.0585, 0.0579], ["H", "2i", 0.3433, 0.8703, 0.1124], ["H", "2i", 0.3797, 0.6255, 0.0652], ["H", "2i", 0.4213, 0.3426, 0.1233], ["P", "2i", 0.022, 0.23, 0.6269], ["P", "2i", 0.2939, 0.2654, 0.7215], ["P", "2i", 0.3032, 0.9828, 0.6574], ["O", "2i", 0.1098, 0.8176, 0.2879], ["O", "2i", 0.2331, 0.8907, 0.7556], ["N", "2i", 0.1048, 0.3411, 0.6791], ["N", "2i", 0.1543, 0.0761, 0.5783], ["N", "2i", 0.4004, 0.0861, 0.7058], ["Cl", "2i", 0.1249, 0.6355, 0.4888], ["Cl", "2i", 0.2793, 0.2983, 0.8775], ["Cl", "2i", 0.4422, 0.4017, 0.662], ["Cl", "2i", 0.4789, 0.8154, 0.5774]], "relaxed_in": "r²SCAN+rVV10", "starting_structure": "a measured one from the Crystallography Open Database"}, "values": {"mean_charges_e": {"C": 0.1, "H": 0.02, "P": 3.48, "O": -1.37, "N": -2.13, "Cl": -0.63}, "charges_of_unlike_sites_e": {"C1": 0.07, "C2": 0.02, "C3": 0.4, "C4": 0.02, "C5": 0.38, "C6": 0.0, "C7": -0.01, "C8": -0.01, "C9": 0.04, "H1": 0.0, "H2": 0.01, "H3": 0.01, "H4": 0.06, "H5": 0.05, "H6": 0.07, "H7": -0.02, "H8": 0.01, "H9": 0.01, "H10": -0.01, "H11": 0.02, "H12": 0.08, "H13": -0.01, "H14": 0.02, "H15": 0.0, "H16": 0.01, "H17": 0.01, "H18": -0.01, "P1": 3.56, "P2": 3.32, "P3": 3.56}, "mean_basin_volumes_Å3": {"C": 8.2, "H": 6.8, "P": 4.0, "O": 14.8, "N": 18.9, "Cl": 32.2}}, "ground_state": {"method": "r²SCAN+rVV10", "program": "our DFT code", "energy_above_hull_meV_per_atom": 165, "magnetic_order": "none"}, "run_times": {"this_property": ["Our DFT code, r²SCAN+rVV10 single point with Bader charges (78 atoms, 60 k-points): 1.7 min on 16 vCPUs (Intel Xeon)."]}}